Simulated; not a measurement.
{"title": "First ligand exchange, on β-Si₃N₄(0001) with 6.0 NH₂ and 6.0 NH per nm²: Ta(NtBu)(NMe₂)₃ binds at N–H and loses NMe₂ as HNMe₂", "sort": "first ligand exchange", "process": "Steps of this sort occur in a precursor's half-cycle of atomic layer deposition. These molecules and this surface are one of many combinations that were calculated for comparison, and need not be a working process.", "equation": "N–H* + Ta(NtBu)(NMe₂)₃ → N–Ta(NtBu)(NMe₂)₂* + HNMe₂", "notation": "A star marks what is bound to the surface. NtBu is tert-butylimido and NMe₂ is dimethylamido.", "surface": "β-Si₃N₄(0001) with 6.0 NH₂ and 6.0 NH per nm²", "molecules": ["Ta(NtBu)(NMe₂)₃, (tert-butylimido)tris(dimethylamido)tantalum", "HNMe₂, dimethylamine"], "series": [{"series": "on several surfaces: Ta(NtBu)(NMe₂)₃ binds at X–H and loses NMe₂ as HNMe₂", "what_changes": "the surface", "here": "β-Si₃N₄(0001) with 6.0 NH₂ and 6.0 NH per nm²"}, {"series": "on β-Si₃N₄(0001) with 6.0 NH₂ and 6.0 NH per nm²: Ta(NtBu)L₃ binds at N–H and loses L as HL", "what_changes": "the ligand L", "here": "NMe₂"}, {"series": "on β-Si₃N₄(0001) with 6.0 NH₂ and 6.0 NH per nm²: a precursor of Ta binds at N–H and loses NMe₂ as HNMe₂", "what_changes": "the rest of the precursor", "here": "Ta(NtBu)(NMe₂)₃"}], "method": {"slab": "The slab was cut from the bulk crystal, with five atomic planes. Its lowest layers are held at the bulk's places, and their cut bonds are capped with H. Its top was annealed with the learned potential PET-MAD-S 1.6, and r²SCAN+rVV10 then chose among several forms. The cell has r²SCAN+rVV10's own lattice constants. The crystal's own narrow channels run straight through the slab, to its held back. For this record DFT relaxed all but the 60 held atoms of the slab's 159 (Si₄₅N₆₉H₄₅), in a periodic cell of 13.16 by 13.16 Å at 120° (1.50 nm²) that is 30 Å high. Any DFT that went into making the slab beforehand, as for its lattice constants, was done in our DFT code, another plane-wave PAW code.", "dft": "Plane-wave PAW DFT in VASP 6.6.1, with a cutoff of 500 eV, the Γ point alone, Gaussian smearing of 0.01 eV and a dipole correction. Each gas is one molecule in a box, at the same cutoff. The PAW datasets are VASP's C_GW_new, H_GW, N_GW_new, Si and Ta_sv_GW, whose projectors are applied in real space on slabs. Structures were converged on r²SCAN+rVV10's own forces, to 0.03 eV/Å unless a doubt says otherwise, by our optimiser, in which a learned potential only chooses the next point. Each energy is then a single point from a fresh start, with its total moment held at a whole number. Where a closed shell on a slab had orbitals that polarise easily, or a narrow gap, a start with opposed moments was tried too, and a triplet if that won, if the gap was narrow or, in r²SCAN+rVV10, if one atom had filled and empty levels close together. A molecule with a small gap was tried at other total moments. Other methods began from r²SCAN+rVV10's moments, and on a slab kept an open shell's total. The lowest state is given, and that search can miss a lower one. The values in HSE06-D3(BJ), rev-vdW-DF2 and RPBE are such single points on r²SCAN+rVV10's structures, and not those methods' own minima or saddles. RPBE has no dispersion term, so can put a state that dispersion binds, as it does a large adsorbed molecule, far too high. Short launches in RPBE start each run, seed its spins, and print the charges of r²SCAN+rVV10's orbitals, which they then hold still. Their energies and forces, of which VASP can warn, aren't used.", "search": "Paths were searched with the potential PET-MAD (PET-MAD-S 1.6, learned from r²SCAN without spin), with D3(BJ) added. From 18 choices of reacting atoms it relaxed 221 poses with the bonds half made, tried to climb from 32 of them to saddles, and drove the bonds from 20 other starts, and found 41 paths, repeats included. The choices were of these sorts: at an NH₂ bonded to one Si, with that group's own hydrogen; at an NH bonded to two Si, with that group's own hydrogen; at an NH₂ bonded to one Si, with the proton of a neighbour, an NH bonded to two Si; at an NH bonded to two Si, with the proton of a neighbour, an NH₂ bonded to one Si; at an NH bonded to two Si, with that group's own hydrogen, from a start that also touches an NH₂ bonded to one Si; at an NH₂ bonded to one Si, with that group's own hydrogen, from a start that also touches an NH bonded to two Si; at an NH₂ bonded to one Si, with that group's own hydrogen, from a start that also touches an NH₂ bonded to one Si. A second learned potential made 192 further searches for saddles and relaxed 200 poses of the adsorbed gas. 9 of the lowest paths were then tried in DFT. The record gives one that runs downhill from the gas if there is one, and otherwise the lowest, preferring those without side reactions. Each saddle has a negative curvature in DFT, and was followed down on both sides. A lower path, or another reaction altogether, may exist. Any barrier between the gas and the path's start wasn't searched for in DFT.", "clusters": "A value “on a cluster” is the slab's in HSE06-D3(BJ), plus the named method's less HSE06-D3(BJ)'s on C10H36N7Si2Ta, which is cut from each structure around the reacting atoms, with H on its 5 cut bonds. A gas is its own cluster. Those runs are PySCF's, all-electron and scalar-relativistic (X2C), with density fitting and no counterpoise correction. The functionals are in x2c-TZVPPall with added diffuse functions, and the VV10 and rVV10 terms are evaluated on densities that were converged without them. Whatever the cluster leaves out, such as most of a molecule's binding by dispersion, stays the hybrid's. As a test of the cut, the change from r²SCAN+rVV10 to HSE06-D3(BJ) in the barrier differs by 0.05 eV between cluster and slab, or 8% of that value. In six other cases, ωB97M-V's values on a cluster lay a mean 0.07 eV (6%) from its values on the whole slab in our DFT code, mostly binding more, and 0.19 eV (25%) for one adsorption.", "zero_point_terms": "They are harmonic, from the vibrations of 15 atoms at and around the reacting bonds, with all the others held. Each is for r²SCAN+rVV10's own states, and needn't suit a method whose value is between others. None is given for a value whose free molecule isn't wholly among those atoms. DFT's are from central differences of 0.03 Å, which soften the turning of an X–H, so that a free H₂'s or HF's reads up to about 200i cm⁻¹. "}, "known_errors": ["This sort of step missed our check against measurements. Against 4 measured apparent activation energies, of silanes with silica's OH and of water with Al–CH₃, with zero-point terms added, r²SCAN+rVV10 was off by 0.27 eV on average (31% of their mean size), and too low in 2. On the same structures the error was 0.26 eV (30%) in HSE06-D3(BJ), 0.28 eV (33%) in rev-vdW-DF2, 0.48 eV (56%) in RPBE. Of 5 differences over 0.3 eV between those cases, r²SCAN+rVV10 had the right sign in 3, and was off by 0.45 eV (55%) on average. One reference was measured in supercritical CO₂, and one is our slope through two measured rates. No barrier of a metal precursor, or on a nitride, was checked. As a rough test of energies, one molecule's ligand exchanges in r²SCAN+rVV10 released this share of a whole cycle's measured heat, which includes the film's condensation: 72% for Al₂O₃. These checks, and any counts of repeated searches, are from calculations in our DFT code, another code. On our DFT code's structures for 81 cases, VASP's barriers and energies differed from that code's by a mean 0.016 eV in r²SCAN+rVV10 (1.4% of their mean size), by 0.009 eV or less in HSE06-D3(BJ) and RPBE (under 1%), and by 0.031 eV in rev-vdW-DF2 (3%). In the 38 quickest of 64 cases that were repeated whole, r²SCAN+rVV10's values differed by a median 0.013 eV (1%). But three of those searches ended with another path or site, and had values up to fourfold, or 1.5 eV, apart.", "In 97 random steps of this kind, searched with one potential, a second search with twice the tries found a path more than 0.1 eV lower, or one with no barrier, in 16, where barriers averaged 0.9 eV. Three slower ones hadn't ended, and neither search can find a mechanism that wasn't among its routes.", "In our DFT code, a finer k-mesh moved barriers and reaction energies by under 0.01 eV on average (under 1%), and by 0.17 eV at most.", "Energies are electronic ones, extrapolated to no smearing, with no zero-point, thermal or entropy terms and no spin–orbit coupling. They hold for this slab and coverage, and the slab's size wasn't varied for this case."], "reacting_bonds": {"site_and_mechanism": "at an NH₂ bonded to one Si, with that group's own hydrogen, from a start that also touches an NH₂ bonded to one Si (as the search began, since a pair that it drew together doesn't meet on the path)", "bonds_to_form": ["H147–N185", "Ta160–N143"], "bonds_to_break": ["N143–H147"], "pairs_that_the_search_drew_together": ["Ta160–N134"], "bonds_free_to_break_or_stay": ["Ta160–N185"]}, "outcome": "One saddle was found on the path.", "values": [{"quantity": "barrier", "definition": "The energy of the saddle less that of the adsorbed complex. The path itself starts 0.09 eV above the latter, and no barrier between those two was calculated.", "eV": {"r²SCAN+rVV10": 0.71, "HSE06-D3(BJ)": 0.77, "rev-vdW-DF2": 0.79, "RPBE": 1.78, "ωB97M-V on a cluster": 0.78}, "agreement": "The slab's 3 methods with dispersion span 0.08 eV, or 11% of r²SCAN+rVV10's value.", "zero_point_term_to_add_eV": {"r²SCAN+rVV10": -0.12}}, {"quantity": "saddle's energy from the gas", "definition": "The energy of the saddle less that of the reactants apart. It's negative where the saddle lies below the gas's level.", "eV": {"r²SCAN+rVV10": -0.21, "HSE06-D3(BJ)": -0.21, "rev-vdW-DF2": 0.01, "RPBE": 2.32, "ωB97M-V on a cluster": -0.18}, "agreement": "The slab's 3 methods with dispersion lie on both sides of zero, and span 0.22 eV, or 105% of r²SCAN+rVV10's value. RPBE, without dispersion, has the opposite sign to r²SCAN+rVV10."}, {"quantity": "reverse barrier", "definition": "The energy of the saddle less that of the path's end.", "eV": {"r²SCAN+rVV10": 0.61, "HSE06-D3(BJ)": 0.64, "rev-vdW-DF2": 0.58, "RPBE": 0.54, "ωB97M-V on a cluster": 0.78}, "agreement": "The slab's 3 methods with dispersion span 0.06 eV, or 10% of r²SCAN+rVV10's value.", "zero_point_term_to_add_eV": {"r²SCAN+rVV10": -0.16}}, {"quantity": "largest rise", "definition": "Each method's own largest rise from one state to a later one, between the reactants and the products, among the states that it calculated. In r²SCAN+rVV10 it's from the adsorbed complex to the saddle.", "eV": {"r²SCAN+rVV10": 0.71, "HSE06-D3(BJ)": 0.77, "rev-vdW-DF2": 0.79, "RPBE": 2.32, "ωB97M-V on a cluster": 0.78}, "agreement": "The slab's 3 methods with dispersion span 0.08 eV, or 11% of r²SCAN+rVV10's value.", "zero_point_term_to_add_eV": {"r²SCAN+rVV10": -0.12}}, {"quantity": "adsorption energy", "definition": "The energy of the adsorbed complex less that of the reactants apart. It's negative where the gas binds, before it reacts. Only places near the reacting sites were searched.", "eV": {"r²SCAN+rVV10": -0.92, "HSE06-D3(BJ)": -0.98, "rev-vdW-DF2": -0.78, "RPBE": 0.54, "ωB97M-V on a cluster": -0.96}, "agreement": "The slab's 3 methods with dispersion agree on the sign, and span 0.20 eV, or 22% of r²SCAN+rVV10's value. RPBE, without dispersion, has the opposite sign to r²SCAN+rVV10."}, {"quantity": "reaction energy", "definition": "The energy of the products apart less that of the reactants apart. It's negative where the step releases energy. The surface after was relaxed from this path's end, and may not be in its lowest form.", "eV": {"r²SCAN+rVV10": -0.67, "HSE06-D3(BJ)": -0.85, "rev-vdW-DF2": -0.53, "RPBE": 0.49, "ωB97M-V on a cluster": -0.85}, "agreement": "The slab's 3 methods with dispersion agree on the sign, and span 0.32 eV, or 48% of r²SCAN+rVV10's value. RPBE, without dispersion, has the opposite sign to r²SCAN+rVV10."}, {"quantity": "reaction energy before anything leaves", "definition": "The energy of the path's end less that of the reactants apart.", "eV": {"r²SCAN+rVV10": -0.82, "HSE06-D3(BJ)": -0.85, "rev-vdW-DF2": -0.56, "RPBE": 1.78, "ωB97M-V on a cluster": -0.96}, "agreement": "The slab's 3 methods with dispersion agree on the sign, and span 0.29 eV, or 35% of r²SCAN+rVV10's value. RPBE, without dispersion, has the opposite sign to r²SCAN+rVV10."}, {"quantity": "desorption energy of what leaves", "definition": "The energy of the products apart less that of the path's end. It includes the surface's relaxation afterwards, and no barrier to it was searched for.", "eV": {"r²SCAN+rVV10": 0.16, "HSE06-D3(BJ)": 0.0, "rev-vdW-DF2": 0.03, "RPBE": -1.29, "ωB97M-V on a cluster": 0.11}, "agreement": "The slab's 3 methods with dispersion span 0.16 eV, or 100% of r²SCAN+rVV10's value. RPBE, without dispersion, has the opposite sign to r²SCAN+rVV10."}], "rate_constants": {"about": "log₁₀ of rates in s⁻¹ over one saddle at one site, by harmonic transition-state theory. Each takes its method's energies, and r²SCAN+rVV10's quantum vibrations of the atoms that the zero-point terms cover, with those under 50 cm⁻¹ raised to that. The spread is that of the methods with dispersion. It isn't the whole error, since tunnelling, other paths, anharmonic motion and the other atoms' entropy are left out. None is given where a barrier is too low for the theory, or from a molecule that the method binds by under 3kT. They haven't been checked against measurements, and aren't rates of growth or etching.", "tables": [{"of": "From the adsorbed complex over the saddle. The molecule can desorb instead, so this doesn't rank gases by how readily they react.", "rates": [{"celsius": 100, "log10_per_second": {"r²SCAN+rVV10": 4.6, "HSE06-D3(BJ)": 3.7, "rev-vdW-DF2": 3.5, "RPBE": null, "ωB97M-V on a cluster": 3.6}, "spread_in_decades": 1.1}, {"celsius": 200, "log10_per_second": {"r²SCAN+rVV10": 6.3, "HSE06-D3(BJ)": 5.6, "rev-vdW-DF2": 5.4, "RPBE": null, "ωB97M-V on a cluster": 5.5}, "spread_in_decades": 0.9}, {"celsius": 300, "log10_per_second": {"r²SCAN+rVV10": 7.4, "HSE06-D3(BJ)": 6.8, "rev-vdW-DF2": 6.7, "RPBE": null, "ωB97M-V on a cluster": 6.7}, "spread_in_decades": 0.7}, {"celsius": 400, "log10_per_second": {"r²SCAN+rVV10": 8.2, "HSE06-D3(BJ)": 7.7, "rev-vdW-DF2": 7.5, "RPBE": null, "ωB97M-V on a cluster": 7.6}, "spread_in_decades": 0.7}]}, {"of": "Backwards from the path's end over the saddle. The molecule can desorb instead, so this doesn't rank gases by how readily they react.", "rates": [{"celsius": 100, "log10_per_second": {"r²SCAN+rVV10": 6.7, "HSE06-D3(BJ)": null, "rev-vdW-DF2": null, "RPBE": null, "ωB97M-V on a cluster": 4.4}}, {"celsius": 200, "log10_per_second": {"r²SCAN+rVV10": 8.0, "HSE06-D3(BJ)": null, "rev-vdW-DF2": null, "RPBE": null, "ωB97M-V on a cluster": null}}]}]}, "notes": ["A separate search over sites and conformers found no product of this equation alone that lies more than 0.05 eV below this path's.", "HSE06-D3(BJ)'s exact exchange is on VASP's coarser grid (PRECFOCK = Fast). "], "states": {"about": "All of these are r²SCAN+rVV10's, unless a key names another method. An atom's number is its place in the cell, and a bonded neighbour is any atom within about 1.3 times the sum of the covalent radii, which at a saddle can be a mere contact. Energies count from the surface before the step, with any arriving gas far away. An imaginary wavenumber is from DFT's curvature along a direction that the optimiser's model gave, so its size is roughly a lower limit. Stiff vibrations are the harmonic ones above 1300 cm⁻¹, of the atoms around the reacting bonds alone. A slab's gap and edges are those of the whole thin slab at its k-points, surface states and underside included, so they aren't the material's own. Where a molecule has no bound empty level, its LUMO is a state of its box. The dipole is the whole cell's, and is positive where its positive end is on top. Bader's charges are from VASP's smooth valence density, in basins that critic2 found, and in tests lay up to 0.23 e from those of our DFT code (about 6% of Si's, and 10% of H's). ", "in_order": [{"state": "the surface before the step", "is": "a minimum", "lengths_Å": {"N143–H147": 1.01}, "stiff_vibrations_per_cm": [1524, 1529, 3502, 3503, 3602, 3603], "bonded_neighbours_Å": {"N134": "H140 1.01, H137 1.01, Si86 1.73", "N143": "H149 1.01, H147 1.01, Si89 1.73", "H147": "N143 1.01"}, "bader_charges_e": {"N134": -1.65, "N143": -1.67, "H147": 0.43}, "gap_eV": {"r²SCAN+rVV10": 3.7, "HSE06-D3(BJ)": 4.14}, "band_edges_from_the_vacuum_eV": {"r²SCAN+rVV10": {"highest_filled": -4.24, "lowest_empty": -0.54}, "HSE06-D3(BJ)": {"highest_filled": -4.86, "lowest_empty": -0.73}}, "dipole_e_Å": 0.76}, {"state": "the arriving gas", "is": "a molecule of TaC₁₀H₂₇N₄", "lengths_Å": {"Ta160–N185": 1.99}, "bonded_neighbours_Å": {"Ta160": "N165 1.79, N185 1.99, N194 1.99, N176 2.01", "N185": "C186 1.45, C184 1.45, Ta160 1.99"}, "bader_charges_e": {"Ta160": 2.42, "N185": -1.28}, "homo_lumo_gap_eV": {"r²SCAN+rVV10": 4.18, "HSE06-D3(BJ)": 4.94}}, {"state": "the adsorbed complex", "is": "a minimum off the path, the lowest that was found with the gas whole, which may lie at another site", "energy_eV": -0.92, "lengths_Å": {"Ta160–N185": 1.99, "N185–H137": 2.34, "N176–H155": 2.43}, "stiff_vibrations_per_cm": [1525, 1534, 3464, 3482, 3586, 3589], "bonded_neighbours_Å": {"H137": "N134 1.01", "H155": "N152 1.02", "Ta160": "N165 1.79, N185 1.99, N194 1.99, N176 2.01", "N176": "C175 1.45, C177 1.45, Ta160 2.01", "N185": "C186 1.45, C184 1.46, Ta160 1.99"}, "bader_charges_e": {"H137": 0.45, "H155": 0.45, "Ta160": 2.43, "N176": -1.29, "N185": -1.28, "sum over the atoms from the gas": 0.01}, "gap_eV": {"r²SCAN+rVV10": 3.47, "HSE06-D3(BJ)": 3.9}, "dipole_e_Å": 0.83}, {"state": "the path's start", "is": "a minimum", "energy_eV": -0.83, "lengths_Å": {"H147–N185": 3.02, "Ta160–N143": 2.47, "N143–H147": 1.02, "Ta160–N134": 4.04, "Ta160–N185": 2.04}}, {"state": "the saddle", "is": "a saddle", "energy_eV": -0.21, "lengths_Å": {"H147–N185": 1.32, "Ta160–N143": 2.3, "N143–H147": 1.3, "Ta160–N134": 4.27, "Ta160–N185": 2.22}, "angles_deg": {"N143–H147–N185": 145, "Ta160–N185–H147": 74, "H147–N143–Ta160": 72, "N185–Ta160–N143": 67}, "imaginary_wavenumber_per_cm": 1213, "stiff_vibrations_per_cm": [1531, 1549, 1648, 3359, 3437, 3583], "bonded_neighbours_Å": {"N134": "H140 1.01, H137 1.02, Si86 1.73", "N143": "H149 1.02, H147 1.30, Si89 1.75, Ta160 2.30", "H147": "N143 1.30, N185 1.32, Ta160 2.25", "Ta160": "N165 1.80, N194 2.00, N176 2.02, N185 2.22, N143 2.30, H147 2.25", "N185": "H147 1.32, C184 1.46, C186 1.46, Ta160 2.22"}, "bader_charges_e": {"N134": -1.67, "N143": -1.77, "H147": 0.48, "Ta160": 2.49, "N185": -1.27}, "gap_eV": {"r²SCAN+rVV10": 3.52, "HSE06-D3(BJ)": 4.12}, "dipole_e_Å": 0.62}, {"state": "the path's end", "is": "a minimum", "energy_eV": -0.82, "lengths_Å": {"H147–N185": 1.02, "Ta160–N143": 2.12, "N143–H147": 2.25, "Ta160–N134": 4.21, "Ta160–N185": 2.37}, "stiff_vibrations_per_cm": [1449, 1529, 3368, 3401, 3424, 3573], "bonded_neighbours_Å": {"N134": "H140 1.01, H137 1.02, Si86 1.73", "N143": "H149 1.03, Si89 1.73, Ta160 2.12", "H147": "N185 1.02", "Ta160": "N165 1.81, N194 2.00, N176 2.05, N143 2.12, N185 2.37", "N185": "H147 1.02, C184 1.47, C186 1.47, Ta160 2.37"}, "bader_charges_e": {"N134": -1.69, "N143": -1.8, "H147": 0.48, "Ta160": 2.51, "N185": -1.24}, "gap_eV": {"r²SCAN+rVV10": 3.49, "HSE06-D3(BJ)": 4.0}, "dipole_e_Å": 0.68}, {"state": "the surface after the step", "is": "a minimum", "lengths_Å": {"Ta160–N143": 2.01, "Ta160–N134": 4.34}, "stiff_vibrations_per_cm": [1527, 3301, 3470, 3604], "bonded_neighbours_Å": {"N134": "H140 1.01, H137 1.01, Si86 1.72", "N143": "H149 1.03, Si89 1.73, Ta160 2.01", "Ta160": "N165 1.81, N194 1.96, N176 1.99, N143 2.01"}, "bader_charges_e": {"N134": -1.69, "N143": -1.79, "Ta160": 2.45}, "gap_eV": {"r²SCAN+rVV10": 3.47, "HSE06-D3(BJ)": 4.05}, "band_edges_from_the_vacuum_eV": {"r²SCAN+rVV10": {"highest_filled": -4.28, "lowest_empty": -0.81}, "HSE06-D3(BJ)": {"highest_filled": -4.87, "lowest_empty": -0.82}}, "dipole_e_Å": 0.72}, {"state": "the leaving gas", "is": "a molecule of C₂H₇N", "lengths_Å": {"H147–N185": 1.01}, "stiff_vibrations_per_cm": [1471, 3487], "bonded_neighbours_Å": {"H147": "N185 1.01", "N185": "H147 1.01, C184 1.45, C186 1.45"}, "bader_charges_e": {"H147": 0.4, "N185": -1.14}, "homo_lumo_gap_eV": {"r²SCAN+rVV10": 5.12, "HSE06-D3(BJ)": 5.6}}]}, "structures": {"about": "Positions in Å of the reacting groups and the atoms that hold them, with the vacuum along +z. The slab is periodic in its plane, so two bonded atoms may be printed a cell apart. The minima and saddles are r²SCAN+rVV10's.", "the path's start": "Si86 1.53 9.79 13.02; Si89 3.88 11.59 13.02; N134 2.12 9.00 14.43; H137 2.14 9.59 15.26; H140 1.81 8.06 14.62; N143 4.40 12.34 14.56; H147 5.42 12.35 14.54; H149 4.13 13.32 14.55; Ta160 3.64 11.85 16.87; C161 -0.32 10.38 16.92; C162 0.98 10.40 17.73; C163 0.76 11.20 19.02; C164 1.34 8.95 18.11; N165 2.05 10.99 16.96; H166 -0.68 11.39 16.71; H167 -1.10 9.83 17.45; H168 -0.14 9.88 15.96; H169 -0.06 10.77 19.61; H170 0.50 12.24 18.78; H171 1.67 11.21 19.62; H172 2.27 8.94 18.69; H173 0.55 8.50 18.71; H174 1.48 8.34 17.21; C175 3.91 13.37 19.60; N176 4.15 12.18 18.81; C177 4.51 11.11 19.72; H178 4.77 13.56 20.27; H179 3.76 14.25 18.98; H180 3.03 13.25 20.26; H181 4.65 10.17 19.20; H182 3.73 10.96 20.48; H183 5.44 11.35 20.27; C184 6.41 10.80 17.05; N185 5.05 10.38 16.79; C186 4.86 8.96 17.00; H187 6.72 10.57 18.09; H188 6.51 11.89 16.93; H189 7.15 10.34 16.38; H190 3.82 8.70 16.81; H191 5.47 8.35 16.33; H192 5.11 8.65 18.03; C193 1.92 14.42 17.14; N194 3.17 13.85 16.70; C195 4.20 14.86 16.52; H196 1.15 13.65 17.18; H197 2.00 14.87 18.14; H198 1.57 15.22 16.47; H199 5.17 14.40 16.30; H200 3.97 15.55 15.70; H201 4.34 15.47 17.43", "the saddle": "Si86 1.53 9.80 13.01; Si89 3.89 11.59 13.06; N134 2.11 9.01 14.43; H137 2.10 9.61 15.25; H140 1.77 8.08 14.64; N143 4.41 12.23 14.61; H147 4.93 11.23 15.25; H149 5.22 12.84 14.45; Ta160 3.61 12.26 16.76; C161 -0.25 10.57 16.86; C162 1.02 10.65 17.71; C163 0.70 11.43 18.99; C164 1.42 9.21 18.08; N165 2.10 11.30 17.00; H166 -0.66 11.56 16.65; H167 -1.02 9.98 17.37; H168 -0.04 10.10 15.90; H169 -0.11 10.95 19.55; H170 0.37 12.45 18.74; H171 1.57 11.51 19.63; H172 2.32 9.20 18.70; H173 0.62 8.72 18.64; H174 1.62 8.62 17.18; C175 5.07 13.59 19.12; N176 4.28 12.47 18.65; C177 4.28 11.44 19.66; H178 6.12 13.30 19.30; H179 5.07 14.41 18.39; H180 4.68 13.98 20.07; H181 3.66 10.59 19.36; H182 3.88 11.82 20.61; H183 5.29 11.05 19.87; C184 6.48 11.18 16.89; N185 5.17 10.72 16.44; C186 4.89 9.35 16.87; H187 6.57 11.18 17.98; H188 6.65 12.20 16.53; H189 7.29 10.55 16.47; H190 4.04 8.95 16.32; H191 5.75 8.69 16.69; H192 4.67 9.30 17.95; C193 2.22 14.91 17.35; N194 3.26 14.23 16.61; C195 4.31 15.10 16.13; H196 1.44 14.20 17.65; H197 2.62 15.37 18.27; H198 1.74 15.71 16.77; H199 5.23 14.54 15.92; H200 4.04 15.62 15.21; H201 4.57 15.86 16.88", "the path's end": "Si86 1.53 9.81 13.01; Si89 3.88 11.62 13.09; N134 2.12 9.02 14.43; H137 2.09 9.63 15.24; H140 1.78 8.09 14.64; N143 4.29 12.36 14.59; H147 5.05 10.44 15.49; H149 5.22 12.78 14.50; Ta160 3.60 12.31 16.60; C161 -0.29 10.67 16.86; C162 1.01 10.77 17.67; C163 0.74 11.58 18.94; C164 1.41 9.33 18.07; N165 2.09 11.38 16.91; H166 -0.70 11.66 16.65; H167 -1.04 10.11 17.42; H168 -0.11 10.17 15.91; H169 -0.03 11.11 19.55; H170 0.40 12.59 18.68; H171 1.65 11.68 19.54; H172 2.33 9.32 18.66; H173 0.61 8.88 18.67; H174 1.56 8.71 17.18; C175 5.20 13.60 18.95; N176 4.42 12.49 18.47; C177 4.37 11.47 19.50; H178 6.24 13.30 19.18; H179 5.24 14.41 18.23; H180 4.79 14.00 19.89; H181 3.72 10.65 19.21; H182 3.98 11.89 20.44; H183 5.37 11.06 19.74; C184 6.46 10.96 16.85; N185 5.12 10.48 16.51; C186 4.85 9.15 17.06; H187 6.52 11.13 17.92; H188 6.65 11.91 16.33; H189 7.24 10.25 16.55; H190 3.88 8.80 16.69; H191 5.62 8.43 16.75; H192 4.83 9.19 18.15; C193 2.24 14.96 17.43; N194 3.21 14.27 16.61; C195 4.29 15.12 16.12; H196 1.43 14.29 17.70; H197 2.70 15.34 18.36; H198 1.80 15.83 16.91; H199 5.20 14.55 15.91; H200 4.02 15.65 15.20; H201 4.56 15.89 16.87"}, "run_times": ["search for the step's paths with the learned potential PET-MAD and D3(BJ) (201 atoms): 16,497 s on 16 vCPUs (AMD EPYC).", "first guesses at the step's saddles with the learned potential PET-MAD and D3(BJ) (201 atoms): 921 s on 16 vCPUs (AMD EPYC).", "searches for saddles and their ends with a learned potential, and not DFT, 3 runs (201 atoms): 52 to 470 s each on one shared H100.", "relaxations with a learned potential, and not DFT, 2 runs (191 to 201 atoms): 39 to 82 s each on one shared H100.", "checks of the proposed structures with the learned potential PET-MAD and D3(BJ), 2 runs (201 atoms): 117 to 1,873 s each on 8 vCPUs (AMD EPYC).", "search for the lowest product with the learned potential PET-MAD and D3(BJ) (201 atoms): 1,553 s on 16 vCPUs (AMD EPYC).", "single points of a molecule or a capped cluster in HSE06-D3(BJ), ωB97M-V, r²SCAN+rVV10, in a triple-zeta basis, in PySCF, 2 runs (10 to 14 atoms): 35 to 72 s each on 8 vCPUs (AMD EPYC, Intel Xeon).", "single points of a molecule or a capped cluster in HSE06-D3(BJ), ωB97M-V, r²SCAN+rVV10, in a triple-zeta basis, in PySCF (42 atoms): 744 s on 16 vCPUs (AMD EPYC).", "single points of a molecule or a capped cluster in HSE06-D3(BJ), ωB97M-V, r²SCAN+rVV10, in a triple-zeta basis, in PySCF, 4 runs (46 to 56 atoms): 585 to 988 s each on 32 vCPUs (AMD EPYC).", "single points of a molecule or a capped cluster in HSE06-D3(BJ), ωB97M-V, r²SCAN+rVV10, in a triple-zeta basis, in PySCF, in which at least one calculation stopped for want of memory (46 atoms): 314 s on 16 vCPUs (AMD EPYC)."]}